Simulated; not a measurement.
{"formula": "ErAsO4", "space_group": "I4_1/amd", "property": "effective masses", "method": {"name": "r²SCAN without spin–orbit coupling or phonons, as the bare bands' conductivity masses, averaged over each edge's carriers at 300 K", "program": "Our DFT code and BoltzTraP2 26.3.1"}, "notes": ["A carrier's mass is the harmonic mean over directions.", "The distance to the next band is the least at one k-point, among the states within 0.1 eV of the edge.", "Real 4f levels, which are left out, can lie within the gap, and then take the place of a band edge.", "The remaining notes are on the crystal's structure and ground state.", "Er is calculated as trivalent, with its 4f electrons held in the core, so their moment and levels are left out. Its PAW file is pslibrary's, regenerated with an added f projector that was set by agreement with VASP.", "The gap in r²SCAN is usually too narrow, but the 4f levels that are left out, above all Pr's and Tb's, can really lie inside a wide gap, and make the real one narrower still."], "caution": "Some of these results are doubtful; see the notes after them.", "structure": {"origin_choice": 2, "cell": {"a": 6.998, "c": 6.246}, "sites": [["Er", "4a", 0, 0.75, 0.125], ["As", "4b", 0, 0.25, 0.375], ["O", "16h", 0, 0.0676, 0.1987]], "relaxed_in": "r²SCAN", "starting_structure": "a calculated one from the Materials Project"}, "values": {"electron_mass_mₑ": 0.46, "electron_masses_by_direction_mₑ": {"in the ab plane": 0.48, "along c": 0.42}, "electron_density_of_states_mass_mₑ": 0.45, "effective_density_of_conduction_states_at_300_K_per_cm3": 7.6e+18, "conduction_bottom_at": "Γ", "distance_to_the_next_conduction_band_eV": 1.98, "hole_mass_mₑ": 3.1, "hole_masses_by_direction_mₑ": {"in the ab plane": 2.5, "along c": 6.1}, "hole_density_of_states_mass_mₑ": 5.3, "effective_density_of_valence_states_at_300_K_per_cm3": 3e+20, "valence_top_at": "Γ", "distance_to_the_next_valence_band_eV": 0.03}, "ground_state": {"method": "r²SCAN", "program": "our DFT code", "energy_above_hull_meV_per_atom": 0, "magnetic_order_without_4f_moments": "none"}, "notes_on_the_results": {"notes": ["The remaining notes are on the crystal's structure and ground state.", "Learned potentials relaxed some other structures of this formula and put them higher, and DFT didn't calculate them, so one may still be lower."], "on_the_method": {"known_error": "We have no test on bands as narrow as its holes', whose masses depend strongly on the functional, and whose real carriers often hop as small polarons."}}, "run_times": {"this_property": ["Our DFT code, r²SCAN single point with band energies, 3 runs (12 atoms, 4×4×4 k-mesh): from 9 s (bands at 17 k-points) to 11 s (bands at 40 k-points) on 4 vCPUs (Intel Xeon), summing to 29 s.", "Our DFT code, r²SCAN single point with band energies, 4 runs (12 atoms, 4×4×4 k-mesh): from 8 s (bands at 193 k-points) to 14 s (bands at 320 k-points) on 16 vCPUs (Intel Xeon), summing to 42 s.", "BoltzTraP2, band interpolation and Boltzmann transport (12 atoms, 8 bands, 478 irreducible k-points): 17 s on 4 vCPUs (AMD EPYC).", "Together these used 14 vCPU-minutes."]}}